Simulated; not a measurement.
{"formula": "Sc2Te3", "space_group": "P2_1/m", "property": "refractive index and optical absorption", "method": {"name": "r²SCAN with spin–orbit coupling, by independent particles, with the shift that would give HSE06's gap without the coupling, and without excitons, local fields or phonons", "program": "dft", "known_error": "In our tests it missed 15 measured gaps of compounds of Tl, Pb or Bi by 0.4 eV on average, mostly too low, and eight refractive indices were 4% too high."}, "notes": ["Each transition is smeared by 0.1 eV, which limits how well an onset is placed.", "The remaining notes are on the crystal's structure and ground state.", "The ground state's two gaps alone don't show whether spin–orbit coupling has inverted the bands.", "With spin–orbit coupling a gap in r²SCAN+rVV10 is usually too narrow, unless the bands are inverted, so it needn't be nearer the real one than the gap without."], "caution": "Some of these results are doubtful; see the notes after them.", "structure": {"cell": {"a": 7.201, "b": 4.113, "c": 10.368, "beta": 102.78}, "sites": [["Sc", "2e", 0.1324, 0.25, 0.1464], ["Sc", "2e", 0.2701, 0.25, 0.5102], ["Te", "2e", 0.5217, 0.25, 0.3256], ["Te", "2e", 0.748, 0.25, 0.0043], ["Te", "2e", 0.9657, 0.25, 0.6608]], "relaxed_in": "r²SCAN+rVV10", "starting_structure": "a calculated one from the Alexandria database"}, "values": {"refractive_index_at_long_wavelengths": 3.3, "electronic_permittivity": 10.9, "refractive_index_at_589_nm": 3.82, "refractive_index_at_589_nm_by_polarisation": {"perpendicular to the ab plane": 3.73, "along b": 3.89, "along a": 3.84}, "birefringence_at_long_wavelengths": 0.22, "birefringence_at_589_nm": 0.163, "abbe_number": null, "onset_of_direct_absorption_at_1_per_μm_eV": 1.0, "onset_above_band_gap_eV": 0.41, "onset_of_direct_absorption_at_10_per_μm_eV": 1.66, "direct_absorption_at_589_nm_per_μm": 19, "efficiency_of_an_ideal_solar_cell_0.5_μm_thick_by_direct_absorption_percent": 14.6}, "ground_state": {"method": "r²SCAN+rVV10", "program": "dft", "energy_above_hull_meV_per_atom": 15, "magnetic_order": "none"}, "notes_on_the_results": {"notes": ["Every transition is moved up by 0.35 eV, which without the coupling would make the least direct gap 0.93 eV, as in HSE06. The coupling narrows r²SCAN's least direct gap by 0.24 eV, to 0.34 eV, which the shift makes 0.69 eV. It narrows r²SCAN's band gap by 0.27 eV, and the same change turns the 0.86 eV in HSE06 into 0.59 eV.", "Direct absorption that is under 1 per μm, but can still matter in a thick piece, begins at the least direct gap of 0.69 eV.", "Some polarisation reaches 1 per μm at 0.83 eV, and at 1.31 eV all of them do, a spread of 0.47 eV. The first polarisation lies perpendicular to the ab plane and the last at 19° from a, 73° apart.", "Up to 8 eV, the mean ε₂, smoothed, has a peak of 12 at 2.6 eV.", "Light of 589 nm lies above the direct gap, so the index there is the real part of a complex one, which we haven't tested and which can change fast with the wavelength. The mean index doesn't rise from 656 nm to 486, where it is 3.83 and 3.64, so it has no Abbe number.", "Sunlight (AM1.5G) offers 62.7 mA/cm² above the band gap of 0.59 eV, of which a film 500 nm thick on a mirror, with no reflection at its front, absorbs 49.9 by direct transitions. With only the radiative loss of a perfect absorber with that gap, a film's efficiency would be 14.6%. That is as uncertain as the absorption near the edge.", "Without the coupling, by the same functional and shift, absorption would reach 1 per μm at 1.27 eV, which is 0.41 eV above its band gap of 0.86 eV; the spread between polarisations would be 0.45 eV; at 589 nm the absorption would be 19 per μm and the index 3.83; a film's efficiency would be 21.0%.", "The shift exceeds the unshifted direct gap with the coupling, so the strength of the absorption near the edge is uncertain.", "The onsets share the error of HSE06's gap. In our tests on 27 semiconductors to which it gave under 1 eV, HSE06 missed the measured gap by 0.2 eV on average.", "The remaining notes are on the crystal's structure and ground state.", "The crystal lies 15 meV per atom above another structure of this formula, a measured one (COD 9008008) in space group Fddd.", "In r²SCAN+rVV10, a gap as narrow as this crystal's is often half the real one, or less."]}, "run_times": {"this_property": ["r²SCAN single point, 2 runs (10 atoms): 8 s (36 k-points) and 15 s (120 k-points) on 4 vCPUs (AMD EPYC).", "r²SCAN single point with band energies (10 atoms, 80 k-points, bands at 151 k-points): 14 s on 16 vCPUs (AMD EPYC).", "r²SCAN single point with band energies (10 atoms, 80 k-points, bands at 27 k-points): 15 s on 4 vCPUs (AMD EPYC).", "HSE06 single point with band energies (10 atoms, 70 k-points, bands at 6 k-points): 46 s on 16 vCPUs (AMD EPYC).", "r²SCAN+SOC single point with band energies (10 atoms, 48 k-points, with a search for the band edges over many further k-points): 16 s on 16 vCPUs (AMD EPYC).", "r²SCAN+SOC ground state and band symmetries (10 atoms, 96 k-points): 2.2 min on 16 vCPUs (AMD EPYC).", "r²SCAN+SOC single point with independent-particle optics (10 atoms, 120 k-points, 960-point k-mesh for the optics, 146 empty bands): 86 min on 16 vCPUs (AMD EPYC).", "r²SCAN single point with independent-particle optics (10 atoms, 120 k-points, 960-point k-mesh for the optics, 73 empty bands): 2.0 min on 16 vCPUs (AMD EPYC).", "r²SCAN single point with independent-particle optics (10 atoms, 120 k-points, 73 empty bands): 24 min on 4 vCPUs (AMD EPYC).", "Together these used 26 vCPU-hours."]}}